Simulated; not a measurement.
{"formula": "NdBi2O4I", "space_group": "P4/mmm", "property": "phonon spectrum", "method": {"name": "harmonic phonons by finite displacements in r²SCAN", "program": "Our DFT code for the forces and phonopy 4.13 for the interpolation, with our own scripts for the force constants and sums", "known_error": "In our tests of r²SCAN on insulators without moments, the highest optical frequency at Γ, without any longitudinal shift, was typically 1.3% from the measured one (91 crystals) and the entropy at 298 K 1.2% (62), with nine in ten within about 6 and 4%, but one soft polar mode was 30% too low."}, "notes": ["The force constants are from frozen waves at 7 distinct wavevectors, on a superlattice that is at least 11 Å across.", "The LO–TO splitting is from Born charges and ε∞ found by perturbation theory in our DFT code with r²SCAN.", "The sums over the modes are given whether or not the crystal survives to each temperature, and leave out anharmonicity and thermal expansion.", "The sums also lack the part of the 4f electrons that are held in the core.", "An instability between the calculated wavevectors could be missed, as could a weak one to a uniform strain.", "The Debye temperature is that of a Debye spectrum with the same mean frequency, and can lie far from the usual one, which rests on the sound waves.", "The dispersion's lines are in the reciprocal axes of the conventional cell, and run from Γ up to the wave that doubles the primitive cell. A point with * is interpolated, which is least sure for the lowest branches, and can make a real mode imaginary. At ζ = 0 the longitudinal modes have their shift for that direction.", "The vibrations are calculated without spin–orbit coupling, which can shift them with such heavy atoms.", "Our tests of these vibrations against measurement had no crystal with a partly filled 4f shell in the core.", "The remaining notes are on the crystal's structure and ground state.", "Nd is calculated as trivalent, with its 4f electrons held in the core, so their moment and levels are left out. Its PAW file is pslibrary's, regenerated with an added f projector that was set by agreement with VASP.", "The gap in r²SCAN is typically 20 to 30% too narrow, by our tests.", "With spin–orbit coupling a gap in r²SCAN is usually too narrow, so it needn't be nearer the real one than the gap without.", "The ground state's values with spin–orbit coupling are our DFT code's without it, plus the changes that VASP finds in r²SCAN, since our DFT code can't add it with our PAW files that hold 4f electrons in the core."], "caution": "The crystal's structure or ground state is in some doubt; see the notes after the results.", "structure": {"cell": {"a": 3.978, "c": 9.744}, "sites": [["Nd", "1a", 0, 0, 0], ["Bi", "2h", 0.5, 0.5, 0.2587], ["O", "4i", 0, 0.5, 0.1499], ["I", "1b", 0, 0, 0.5]], "relaxed_in": "r²SCAN", "starting_structure": "a measured one from the Crystallography Open Database"}, "values": {"has_imaginary_modes": false, "highest_frequency_cm-1": 537, "optical_frequencies_at_gamma_cm-1": [51, 51, 57, 57, 67, 105, 105, 116, 195, 254, 254, 257, 257, 300, 394, 402, 422, 422, 437, 437, 514], "frequencies_at_zone_boundary_cm-1": {"Z": [21, 21, 40, 44, 44, 58, 58, 74, 106, 106, 121, 197, 255, 255, 255, 255, 301, 402, 422, 422, 437, 437, 511, 514], "X": [49, 60, 63, 65, 71, 83, 93, 100, 106, 140, 170, 180, 241, 338, 362, 365, 370, 374, 381, 399, 406, 458, 469, 483], "R": [49, 60, 64, 64, 79, 85, 87, 104, 106, 129, 175, 180, 241, 340, 362, 367, 368, 371, 380, 399, 410, 448, 478, 483], "M": [62, 91, 91, 96, 96, 110, 119, 121, 134, 134, 190, 190, 216, 217, 247, 286, 286, 292, 345, 345, 442, 510, 521, 537], "A": [62, 91, 91, 98, 98, 114, 116, 119, 133, 133, 190, 190, 217, 218, 246, 286, 286, 292, 345, 345, 445, 518, 519, 530]}, "dispersion_cm-1": {"(ζ, 0, 0)": {"ζ = 0": [0, 0, 0, 51, 57, 57, 64, 67, 105, 111, 116, 195, 254, 257, 257, 300, 394, 399, 402, 422, 437, 437, 489, 514], "ζ = 1/8*": [17, 28, 44, 53, 59, 62, 72, 72, 106, 109, 129, 187, 263, 265, 265, 305, 393, 394, 401, 420, 435, 440, 489, 510], "ζ = 1/4*": [40, 46, 57, 61, 63, 75, 84, 88, 106, 114, 152, 177, 258, 289, 291, 327, 385, 392, 399, 411, 426, 448, 485, 498], "ζ = 3/8*": [49, 57, 63, 64, 64, 84, 90, 98, 106, 132, 171, 172, 246, 320, 328, 350, 382, 384, 394, 402, 411, 456, 475, 488], "ζ = 1/2": [49, 60, 63, 65, 71, 83, 93, 100, 106, 140, 170, 180, 241, 338, 362, 365, 370, 374, 381, 399, 406, 458, 469, 483]}, "(ζ, ζ, 0)": {"ζ = 0": [0, 0, 0, 51, 57, 57, 64, 67, 105, 111, 116, 195, 254, 257, 257, 300, 394, 399, 402, 422, 437, 437, 489, 514], "ζ = 1/8*": [25, 33, 57, 61, 61, 72, 72, 81, 102, 121, 129, 183, 237, 246, 300, 301, 390, 398, 407, 417, 426, 450, 493, 507], "ζ = 1/4*": [57, 63, 64, 76, 77, 85, 94, 99, 108, 154, 156, 168, 209, 235, 285, 318, 358, 384, 396, 404, 417, 483, 501, 510], "ζ = 3/8*": [61, 85, 87, 90, 95, 97, 101, 114, 123, 150, 181, 182, 207, 242, 249, 299, 311, 319, 365, 368, 435, 505, 515, 527], "ζ = 1/2": [62, 91, 91, 96, 96, 110, 119, 121, 134, 134, 190, 190, 216, 217, 247, 286, 286, 292, 345, 345, 442, 510, 521, 537]}, "(0, 0, ζ)": {"ζ = 0": [0, 0, 0, 51, 51, 57, 57, 91, 105, 105, 116, 197, 254, 254, 257, 257, 300, 402, 422, 422, 437, 437, 511, 514], "ζ = 1/8*": [7, 7, 13, 50, 50, 57, 57, 89, 106, 106, 117, 197, 254, 254, 257, 257, 300, 402, 422, 422, 437, 437, 511, 514], "ζ = 1/4*": [14, 14, 26, 48, 48, 58, 58, 83, 106, 106, 119, 197, 254, 254, 256, 256, 300, 402, 422, 422, 437, 437, 511, 514], "ζ = 3/8*": [19, 19, 36, 45, 45, 58, 58, 77, 106, 106, 120, 197, 255, 255, 256, 256, 301, 402, 422, 422, 437, 437, 511, 514], "ζ = 1/2": [21, 21, 40, 44, 44, 58, 58, 74, 106, 106, 121, 197, 255, 255, 255, 255, 301, 402, 422, 422, 437, 437, 511, 514]}}, "density_of_states": {"bin_width_cm-1": 40, "percent_of_modes": [1, 17, 19, 5, 7, 3, 6, 6, 5, 9, 8, 3, 9, 1]}, "mean_frequency_cm-1": 238, "mean_frequency_by_element_cm-1": {"Nd": 138, "Bi": 107, "O": 370, "I": 69}, "debye_temperature_of_the_mean_frequency_K": 456, "widest_gap_cm-1": 7, "branch_groups": [{"branches": 12, "range_cm-1": [0, 197], "kinetic_energy_percent": {"Bi": 48, "I": 25, "Nd": 24}}, {"branches": 12, "range_cm-1": [204, 537], "kinetic_energy_percent": {"O": 97}}], "zero_point_energy_meV_per_atom": 44.2, "vibrational_free_energy_meV_per_atom": {"50 K": 43, "100 K": 40, "200 K": 22, "298 K": -4, "600 K": -126, "1000 K": -345}, "vibrational_entropy_J_per_K_mol_atoms": {"50 K": 4.2, "100 K": 10.9, "200 K": 21.8, "298 K": 30.0, "600 K": 46.1, "1000 K": 58.5}, "isochoric_heat_capacity_J_per_K_mol_atoms": {"50 K": 7.0, "100 K": 12.5, "200 K": 18.9, "298 K": 21.7, "600 K": 24.0, "1000 K": 24.6}, "isochoric_specific_heat_at_298_K_J_per_g_K": 0.23, "mean_on_site_force_constant_N_per_m": {"Nd": 192, "Bi": 188, "O": 138, "I": 39}, "rms_displacement_along_one_axis_at_298_K_Å": {"Nd": 0.078, "Bi": 0.079, "O": 0.087, "I": 0.12}, "rms_displacement_along_one_axis_at_0_K_Å": {"Nd": 0.033, "Bi": 0.031, "O": 0.057, "I": 0.045}, "rms_displacement_by_axis_at_298_K_Å": {"Nd": {"c": 0.092, "perpendicular to c": 0.07}, "Bi": {"c": 0.081, "perpendicular to c": 0.079}, "O": {"c": 0.098, "perpendicular to c": 0.082}, "I": {"c": 0.131, "perpendicular to c": 0.114}}}, "ground_state": {"method": "r²SCAN", "program": "our DFT code", "energy_above_hull_meV_per_atom": 0, "magnetic_order_without_4f_moments": "none"}, "notes_on_the_results": {"notes": ["The optical frequencies at Γ are without the shift of the longitudinal modes, which takes none above the highest.", "The zone's boundary is listed only where a wave doubles the cell. The softest mode there has 70% of its kinetic energy on Bi and 22% on Nd, and moves the atoms mostly perpendicular to c.", "The remaining notes are on the crystal's structure and ground state.", "The ground state's band edges weren't searched for again with spin–orbit coupling, so its gap with that may be too wide."]}, "run_times": {"this_property": ["Our DFT code, r²SCAN single point, 9 runs (8 atoms, 144 k-points): 10 to 30 s each on 4 vCPUs (AMD EPYC), summing to 3.7 min.", "Our DFT code, r²SCAN single point, 24 runs: from 12 s (16 atoms, 72 k-points) to 53 s (32 atoms, 36 k-points) on 16 vCPUs (AMD EPYC), summing to 10 min.", "Our DFT code, r²SCAN DFPT permittivity and Born charges with their ground state (8 atoms, 100 k-points, 400-point k-mesh for the field's response in a reduced basis, 864-point k-mesh for the sum of the electric susceptibility): 2.2 min on 4 vCPUs (AMD EPYC).", "phonopy, phonon spectrum and thermal properties from given force constants (8 atoms): 2 s on 4 vCPUs (AMD EPYC).", "phonopy, phonon density of states from given force constants (8 atoms): 2 s on 4 vCPUs (AMD EPYC).", "phonopy, phonon dispersion from given force constants (8 atoms): 2 s on 4 vCPUs (AMD EPYC).", "Together these used 3.1 vCPU-hours."]}}